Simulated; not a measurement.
{"film": "amorphous In–W–Zn oxide (In:W:Zn = 3:1:2)", "defect": "one added H", "series": "Added H atoms in amorphous In–W–Zn oxide (In:W:Zn = 3:1:2), from site to site", "method": "Plane-wave PAW DFT in our DFT code, at the one k-point (¼, ¼, ¼) and at the film's own fixed lattice. r²SCAN found the structures, with the middle of a smooth cutoff at 330 eV in the searches and then at 540 eV. HSE06, DD-PBE0 and HISS are single points at those structures, at 510 eV. DD-PBE0 has 1/ε∞ = 0.254 of exact exchange, by the film's calculated ε∞, and HISS is a double range-separated hybrid. An even number of electrons was relaxed without spin, and then tested for a lower magnetic state in r²SCAN, but in the hybrids' single points only at saddles with a narrow gap, and where W has about a fifth or more of r²SCAN's highest filled level. \"HSE06, relaxed\" is no single point, but has each structure converged again in HSE06. At each charge DFT relaxed starting structures about the site, and for a full shell that stayed there a learned potential proposed more. The lowest form at the site was taken, which needn't be the lowest in the cell. Where hops were searched, it then settled, step by step, into any lower minimum that it reaches with its electrons kept, either over less than 0.2 eV or, if that minimum is no hop away, by a way no higher than its lowest hop. Values are for the settled form unless they say otherwise. No search was made for single electrons on one or two W ions, which r²SCAN may not hold. H was searched throughout one sphere, of radius 3.5 Å about an O, so its forms lie at different places. At +1 it's a hydroxyl. At −1 it was searched as H⁻ on metal, and separately as a hydroxyl beside two electrons that metals trap within 4.2 Å of the H, and a level takes the lower of those in each method unless it says otherwise. That second search mostly began by drawing two metals together as the O between them made way, or by making room for a lone pair on any Sn, Sb or Ge. It had no learned potential, hops or settling, so how fast its form arises is unknown, and charge 0 wasn't started from it. A hop moves an O or H by over 1.5 Å to another site, or changes what an H is bonded to. It keeps any trapped electrons at every minimum and saddle on its way, and in r²SCAN has a barrier back of at least 0.15 eV. Its barrier is r²SCAN's highest saddle over the start, with no zero-point energy or correction for images. Where it has several, those within 0.1 eV of that one were tested too, and some lower ones, as where its prefactor is large. Its rate adds the waiting time over any of them that lengthens the wait by a quarter or more in some method. An untested one may still be the slowest. A rate is along that one way, and counts no time in any minimum but the start. A hop's end may fall further. A single hop may be undone, so these aren't the activation energies of diffusion. Climbing-image nudged elastic bands (NEBs) ran towards the likeliest neighbouring minima. A saddle was sought at each hump, and any that converged was relaxed down both sides, until saddles, or NEBs with no hump, joined the two ends, or a few rounds had run. The lowest hops found are given, with each sort of end in turn. Rates are from harmonic transition-state theory with quantum modes and no thermal expansion, times Skodje and Truhlar's tunnelling factor for a parabolic barrier. A prefactor is one saddle's rate divided by exp(−barrier/kT), so it includes the zero-point energy, which the barrier leaves out. Every method's rate has r²SCAN's prefactor, in which any other mode within 15 cm⁻¹ of zero counts as 15. The modes are the whole cell's, at the lower cutoff. Structures and charges are r²SCAN's. A metal counts as bonded to O and to H within 2.65 and 2.45 Å for In, 2.55 and 2.25 Å for W and 2.5 and 2.25 Å for Zn. A bond to O is broken or made if it passes that by 0.15 Å on both sides. Coordinates are in Å from the O, the vacant site, the H or the middle of two H.", "film's_making": "The film is modelled by 6 cubic and periodic cells of 155 atoms, with no surface and no hydrogen of their own. They're fully oxidised (In at +3, W at +6, Zn at +2), so no cation dopes them, and they have no carriers. A learned potential cooled each from a melt, at 30 K/ps from 1,900 to 700 K, at no pressure. Its cations began mixed at random, and cells so small can't show whether they would separate. r²SCAN relaxed the cells to zero pressure, though a cube keeps a shear stress, mostly of 1 to 2 GPa, and aged them: it put a vacancy (neutral, and +2) or a proton at each O, or a hydride beside each metal atom, relaxed, undid that and relaxed again, and kept forms that were over 0.04 eV lower with no O–O or metal–metal bond. A wider search can still find lower ones. A sputtered or ALD film isn't made so, and its structure may differ.", "known_errors": "A random sample of defects was repeated, across some tens of amorphous oxides of In or Sn with various other cations. At the same structures, 55 r²SCAN barriers differed in VASP by 0.04 eV (root mean square; 5% of their mean). Against the RPA at the same structures, 227 barriers differed by 14% of their mean in r²SCAN, 8% in HSE06, 7% in DD-PBE0 and 18% in HISS (root mean squares). On average r²SCAN's were 7% lower, and HISS's 7% higher. The following tests are of the same methods in amorphous In–Ga–Zn oxides, and not in this film. At 34 sites r²SCAN's search was repeated with twice the effort and another seed. Of their 50 lowest barriers, 37 stayed within 0.05 eV. The rest moved by a median of 24%, and three several-fold, mostly as the defect began in another form. At the full cutoff and with opposite finite differences, 12 hops' r²SCAN prefactors moved by 0.08 of a decade (root mean square; 20%), but the harmonic approximation itself wasn't tested. Converged again in cells eight times as large, in r²SCAN at the lower cutoff, 61 barriers moved by 0.10 eV (root mean square; 12% of their mean), and most where the defect rearranges the film widely. Nine more had saddles whose filled level lay over r²SCAN's conduction edge or within 0.3 eV of it, and at least four of those ionised. Even with their electrons kept at the defect, the nine fell by 25% on average (17% in HSE06 at those structures), and two by over 75%. ", "lab_check": "Nothing that this method gives for defects in this film has been checked against measurements. Against six measured amorphous oxides with Sn or Mg, HSE06's gaps were on average 31% too narrow, and HISS's and DD-PBE0's 12 and 15% off (root mean squares). What follows is of the same method in oxides of In, Ga and Zn alone. We found no measurement of single hops in a film, or of H⁻'s, so only H⁺'s long-range diffusion was tested. For H⁺ in crystalline In₂O₃, HSE06's diffusivity at 450 °C was 6 times the measured one, within our bar of 30 times, but its activation energy was 44% (0.21 eV) too high, which misses our bar of 25%. In amorphous InGaZnO₄, HSE06's diffusivity (a geometric mean of eight cells) was off from four measured ones by a factor of 12 (from the logarithms' root mean square), within the bar of 30, being about 12 times too low at 100 °C and 19 times too high at 400. Its activation energy was 54% (0.44 eV) over the slope through those four, which misses the bar of 25%, and the other methods' were 46 to 68% over. The search was widened after the first comparison, in which HSE06 had a factor of 14 and 61%. The four are from one study, by way of a later paper's figure, of films rich in H whose ratio we took to be 1:1:1, and don't lie on one line: deuterium's slope up to 200 °C is 0.89 eV, and H's from 300 °C is 1.29. In crystalline ZnO, where we set no bar as measured slopes disagree, HSE06's diffusivity at 300 °C was about 85 times two measured ones, which traps may lower. Models of films' anneals and transistors' drift that were built on like calculations have missed their tests against measurements.", "cell": {"atoms": "In30 W10 Zn20 O95", "side_Å": 12.83, "film's_density_g/cm³": 6.67}, "site": "cell 1, site 108, an O that was chosen at random, apart from its cell's others", "charges": [{"charge": "+1", "start": {"hydrogen_is": "a hydroxyl", "hydrogen": [{"nearest_O_Å": 0.984, "next_O_Å": 1.81, "between_those_O_Å": 2.72, "nearest_O's_metals": "Zn at 1.94 Å (4 O), Zn at 1.97 Å (4 O)", "Bader_charge_e": 0.61}]}, "search": "37 relaxations at neighbouring places, 35 NEBs and 31 saddles", "hops": [{"hop": "the proton moves to another O", "saddles_on_the_way": 4, "at_the_highest": "a rearrangement on the way", "H_moves_Å": [1.64], "film's_change": {"furthest_move": "O by 0.98 Å", "move_over_0.5_Å": "4 O, 1 In and 2 Zn", "bonds_broken": "1 In–O and 4 Zn–O", "bonds_made": "3 In–O and 2 Zn–O"}, "saddle": {"its_unstable_mode_moves_most": "H", "hydrogen": [{"nearest_O_Å": 0.982, "next_O_Å": 1.91, "between_those_O_Å": 2.65, "nearest_O's_metals": "In at 2.17 Å (6 O), In at 2.20 Å (5 O), In at 2.26 Å (6 O)", "Bader_charge_e": 0.61}], "atoms_within_3.5_Å_of_the_moving_H_xyz": "H 0.00 0.00 0.00; O -0.28 0.64 0.69; O -0.49 -0.11 -1.84; O -0.20 -2.15 0.45; In -0.38 2.31 -0.69; Zn 0.46 -1.96 -1.50; In -1.82 -0.76 1.58; In 1.33 1.25 2.06; O 2.74 0.92 0.55; Zn 1.03 0.56 -2.86; Zn 1.05 -2.31 1.90; O 1.29 2.28 -1.94; O -2.79 -1.69 -0.15; O 2.18 -1.03 -2.31; O 1.04 3.13 0.73; In -2.43 -0.96 -2.19; O -0.95 0.14 3.31; O 1.78 -0.70 2.91", "imaginary_wavenumber_cm⁻¹": 61}, "end": {"hydrogen_is": "a hydroxyl", "hydrogen": [{"nearest_O_Å": 1.002, "next_O_Å": 1.67, "between_those_O_Å": 2.66, "nearest_O's_metals": "Zn at 2.02 Å (4 O), Zn at 2.19 Å (5 O), In at 2.22 Å (6 O)", "Bader_charge_e": 0.61}]}, "end_over_the_start_eV": {"r²SCAN": 0.19, "HSE06": 0.21, "DD-PBE0": 0.22, "HISS": 0.24, "HSE06, relaxed": 0.22}, "barrier_eV": {"r²SCAN": 0.42, "HSE06": 0.46, "DD-PBE0": 0.47, "HISS": 0.47, "HSE06, relaxed": 0.46}, "barrier's_range_across_methods": {"eV": 0.05, "percent_of_their_mean": 11}, "zero-point_change_eV": -0.01, "rates": {"100 °C": {"prefactor_THz": 1.7, "log10_of_the_rate_per_second": {"r²SCAN": 6.6, "HSE06": 6.0, "DD-PBE0": 6.0, "HISS": 5.9, "HSE06, relaxed": 6.0}, "range_in_decades": 0.7, "H's_rate_over_D's": 1.1}, "250 °C": {"prefactor_THz": 1.7, "log10_of_the_rate_per_second": {"r²SCAN": 8.2, "HSE06": 7.8, "DD-PBE0": 7.7, "HISS": 7.7, "HSE06, relaxed": 7.8}, "range_in_decades": 0.5, "H's_rate_over_D's": 1.0}, "400 °C": {"prefactor_THz": 1.7, "log10_of_the_rate_per_second": {"r²SCAN": 9.1, "HSE06": 8.8, "DD-PBE0": 8.7, "HISS": 8.7, "HSE06, relaxed": 8.8}, "range_in_decades": 0.4, "H's_rate_over_D's": 1.0}}}, {"hop": "the proton moves to another O", "saddles_on_the_way": 3, "H_moves_Å": [2.7], "film's_change": {"furthest_move": "Zn by 1.52 Å", "move_over_0.5_Å": "3 Zn and 7 O", "bonds_broken": "2 In–O and 5 Zn–O", "bonds_made": "3 In–O and 3 Zn–O"}, "saddle": {"its_unstable_mode_moves_most": "H", "hydrogen": [{"nearest_O_Å": 1.124, "next_O_Å": 1.35, "between_those_O_Å": 2.41, "nearest_O's_metals": "In at 2.13 Å (6 O), Zn at 2.17 Å (4 O), In at 2.22 Å (7 O), In at 2.54 Å (6 O)", "Bader_charge_e": 0.61}], "atoms_within_3.5_Å_of_the_moving_H_xyz": "H 0.00 0.00 0.00; O -1.11 -0.08 0.15; O 1.24 0.44 0.31; In -0.23 0.87 1.95; Zn -1.01 -1.73 -1.25; In -1.85 1.55 -1.01; O -0.46 2.61 0.37; In 1.42 2.26 -0.70; O 0.64 -1.37 -2.40; O -0.21 1.69 -2.29; O 0.41 -1.14 2.60; O -1.67 -2.71 0.26; O -2.16 -0.53 -2.30; Zn -0.28 -2.78 1.65; In 3.25 -0.04 0.65; Zn -0.60 0.04 -3.35; O 3.09 -1.17 -1.12", "imaginary_wavenumber_cm⁻¹": 396}, "end": {"hydrogen_is": "a hydroxyl", "hydrogen": [{"nearest_O_Å": 0.976, "next_O_Å": 1.98, "between_those_O_Å": 2.94, "nearest_O's_metals": "In at 2.16 Å (5 O), In at 2.18 Å (6 O), In at 2.33 Å (7 O)", "Bader_charge_e": 0.6}]}, "end_over_the_start_eV": {"r²SCAN": 0.14, "HSE06": -0.01, "DD-PBE0": -0.01, "HISS": -0.23, "HSE06, relaxed": -0.01}, "barrier_eV": {"r²SCAN": 1.13, "HSE06": 1.01, "DD-PBE0": 1.02, "HISS": 0.91, "HSE06, relaxed": 1.0}, "barrier's_range_across_methods": {"eV": 0.22, "percent_of_their_mean": 22}, "zero-point_change_eV": -0.06, "rates": {"100 °C": {"prefactor_THz": 8.5, "log10_of_the_rate_per_second": {"r²SCAN": -2.4, "HSE06": -0.8, "DD-PBE0": -0.8, "HISS": 0.6, "HSE06, relaxed": -0.6}, "range_in_decades": 3.0, "H's_rate_over_D's": 3.0}, "250 °C": {"prefactor_THz": 4.2, "log10_of_the_rate_per_second": {"r²SCAN": 1.7, "HSE06": 2.9, "DD-PBE0": 2.8, "HISS": 3.8, "HSE06, relaxed": 3.0}, "range_in_decades": 2.1, "H's_rate_over_D's": 2.2}, "400 °C": {"prefactor_THz": 2.8, "log10_of_the_rate_per_second": {"r²SCAN": 4.0, "HSE06": 4.9, "DD-PBE0": 4.8, "HISS": 5.6, "HSE06, relaxed": 4.9}, "range_in_decades": 1.7, "H's_rate_over_D's": 1.9}}}, {"hop": "the proton moves to another O", "saddles_on_the_way": 3, "at_the_highest": "H turns on its O", "H_moves_Å": [3.0], "film's_change": {"furthest_move": "Zn by 0.78 Å", "move_over_0.5_Å": "2 Zn and 1 O", "bonds_broken": "3 Zn–O", "bonds_made": "2 In–O and 1 Zn–O"}, "saddle": {"its_unstable_mode_moves_most": "H", "hydrogen": [{"nearest_O_Å": 0.969, "next_O_Å": 2.37, "between_those_O_Å": 2.68, "nearest_O's_metals": "In at 2.18 Å (6 O), Zn at 2.20 Å (4 O), In at 2.27 Å (7 O)", "Bader_charge_e": 0.53}], "atoms_within_3.5_Å_of_the_moving_H_xyz": "H 0.00 0.00 0.00; O 0.92 0.19 0.22; In -0.80 -1.47 1.51; In 0.68 2.08 -0.84; O 0.34 -0.78 -2.21; Zn 1.59 -1.55 -0.94; O -2.36 -0.09 1.05; O -0.99 2.42 0.73; Zn -2.40 1.31 -0.52; O 0.83 -2.62 0.48; O -1.75 -2.35 -0.31; O -1.14 1.98 -1.91; O 0.21 -0.30 3.00; In 2.28 0.76 1.94; In -1.51 -1.74 -2.45; O -2.99 -0.21 -1.73; O 2.13 2.70 0.61", "imaginary_wavenumber_cm⁻¹": 296}, "end": {"hydrogen_is": "a hydroxyl", "hydrogen": [{"nearest_O_Å": 0.972, "next_O_Å": 2.03, "between_those_O_Å": 2.76, "nearest_O's_metals": "In at 2.16 Å (5 O), In at 2.20 Å (5 O), In at 2.27 Å (6 O)", "Bader_charge_e": 0.59}]}, "end_over_the_start_eV": {"r²SCAN": 0.5, "HSE06": 0.46, "DD-PBE0": 0.45, "HISS": 0.4, "HSE06, relaxed": 0.44}, "barrier_eV": {"r²SCAN": 1.55, "HSE06": 1.45, "DD-PBE0": 1.45, "HISS": 1.34, "HSE06, relaxed": 1.44}, "barrier's_range_across_methods": {"eV": 0.21, "percent_of_their_mean": 15}, "zero-point_change_eV": 0.01, "rates": {"100 °C": {"prefactor_THz": 4.3, "log10_of_the_rate_per_second": {"r²SCAN": -8.3, "HSE06": -6.9, "DD-PBE0": -6.9, "HISS": -5.5, "HSE06, relaxed": -6.8}, "range_in_decades": 2.9, "H's_rate_over_D's": 1.4}, "250 °C": {"prefactor_THz": 5.0, "log10_of_the_rate_per_second": {"r²SCAN": -2.3, "HSE06": -1.2, "DD-PBE0": -1.3, "HISS": -0.2, "HSE06, relaxed": -1.2}, "range_in_decades": 2.0, "H's_rate_over_D's": 1.3}, "400 °C": {"prefactor_THz": 5.4, "log10_of_the_rate_per_second": {"r²SCAN": 1.1, "HSE06": 1.9, "DD-PBE0": 1.9, "HISS": 2.7, "HSE06, relaxed": 2.0}, "range_in_decades": 1.6, "H's_rate_over_D's": 1.3}}}], "notes": ["The search ended while the defect was still finding lower forms, so few of this one's hops were tried."]}, {"charge": "−1", "start": {"hydrogen_is": "H on metal", "hydrogen": [{"nearest_O_Å": 2.342, "its_metals": "Zn at 1.73 Å (4 O), In at 1.76 Å (5 O), In at 2.40 Å (5 O)", "Bader_charge_e": -0.42}]}, "search": "40 relaxations at neighbouring places, 13 NEBs and 16 saddles", "ionising": "It can give electrons to the conduction band, as it becomes a hydroxyl. In r²SCAN the lowest such way found has its top 0.55 eV over the start. That is only an upper bound, and has no rate, since the band lies well over its true edge at this k-point. That way is lower than any hop that was found at this charge, so in r²SCAN it would probably ionise first.", "hops": [{"hop": "H moves among the metals", "saddles_on_the_way": 3, "H_moves_Å": [2.73], "film's_change": {"furthest_move": "O by 1.01 Å", "move_over_0.5_Å": "5 O and 1 In", "bonds_broken": "4 In–O", "bonds_made": "4 In–O"}, "saddle": {"its_unstable_mode_moves_most": "H", "hydrogen": [{"nearest_O_Å": 2.257, "its_metals": "In at 1.98 Å (6 O), In at 2.10 Å (6 O), Zn at 2.17 Å (5 O)", "Bader_charge_e": -0.45}], "atoms_within_3.5_Å_of_the_moving_H_xyz": "H 0.00 0.00 0.00; In -0.42 -1.08 -1.61; In 0.35 -0.69 1.95; Zn -1.37 1.67 0.19; O 1.62 -0.10 -1.57; O -1.50 0.37 1.81; O -2.16 0.20 -0.98; O 2.07 0.38 1.16; In 1.64 1.84 -0.24; O -0.99 -2.17 0.70; O -0.12 2.41 -1.25; Zn 2.71 -1.00 -0.21; In -2.83 -0.93 0.70; O 1.92 -2.25 1.05; O 0.01 2.80 1.43", "imaginary_wavenumber_cm⁻¹": 98}, "end": {"hydrogen_is": "H on metal", "hydrogen": [{"nearest_O_Å": 2.235, "its_metals": "Zn at 1.72 Å (5 O), In at 1.87 Å (5 O), In at 2.16 Å (6 O)", "Bader_charge_e": -0.45}]}, "end_over_the_start_eV": {"r²SCAN": 0.38, "HSE06": 0.32, "DD-PBE0": 0.32, "HISS": 0.26, "HSE06, relaxed": 0.3}, "barrier_eV": {"r²SCAN": 0.64, "HSE06": 0.62, "DD-PBE0": 0.63, "HISS": 0.69, "HSE06, relaxed": 0.62}, "barrier's_range_across_methods": {"eV": 0.07, "percent_of_their_mean": 11}, "zero-point_change_eV": -0.05, "other_saddles_that_slow_it": [{"over_r²SCAN's_highest_eV": {"r²SCAN": -0.01, "HSE06": -0.06, "DD-PBE0": -0.06, "HISS": -0.12}, "imaginary_wavenumber_cm⁻¹": 70, "zero-point_change_eV": -0.03, "prefactor_THz": {"100 °C": 22.0, "250 °C": 19.0, "400 °C": 18.0}}], "rates": {"100 °C": {"prefactor_THz": 37.0, "log10_of_the_rate_per_second": {"r²SCAN": 4.6, "HSE06": 5.0, "DD-PBE0": 5.0, "HISS": 4.3, "HSE06, relaxed": 5.1}, "range_in_decades": 0.8, "H's_rate_over_D's": 1.3}, "250 °C": {"prefactor_THz": 28.0, "log10_of_the_rate_per_second": {"r²SCAN": 6.9, "HSE06": 7.3, "DD-PBE0": 7.3, "HISS": 6.8, "HSE06, relaxed": 7.3}, "range_in_decades": 0.6, "H's_rate_over_D's": 1.2}, "400 °C": {"prefactor_THz": 24.0, "log10_of_the_rate_per_second": {"r²SCAN": 8.3, "HSE06": 8.5, "DD-PBE0": 8.5, "HISS": 8.2, "HSE06, relaxed": 8.6}, "range_in_decades": 0.4, "H's_rate_over_D's": 1.1}}, "notes": ["Its rates, and H's over D's (in r²SCAN), count the other saddle given too, while the barrier and the prefactor beside them are those of r²SCAN's highest alone. A height over it is from single points at both saddles, as the search left them, with spin tested only at a narrow gap. Relaxed HSE06 takes HSE06's."]}, {"hop": "H moves among the metals", "saddles_on_the_way": 2, "H_moves_Å": [2.97], "film's_change": {"furthest_move": "In by 1.11 Å", "move_over_0.5_Å": "3 In, 6 O and 2 Zn", "bonds_broken": "7 In–O and 3 Zn–O", "bonds_made": "5 In–O and 1 Zn–O"}, "saddle": {"its_unstable_mode_moves_most": "H", "hydrogen": [{"nearest_O_Å": 2.24, "its_metals": "Zn at 1.65 Å (3 O), Zn at 1.83 Å (4 O)", "Bader_charge_e": -0.44}], "atoms_within_3.5_Å_of_the_moving_H_xyz": "H 0.00 0.00 0.00; Zn -1.22 0.89 -0.65; Zn 1.72 -0.49 -0.36; O 0.42 -0.24 -2.19; O -0.93 1.65 1.23; O 1.04 -2.00 0.59; In -1.06 -2.36 0.48; In 0.94 1.33 2.15; O 2.55 0.98 0.80; O -2.56 -0.84 1.22; O -1.01 -2.31 -1.81; O -2.63 0.19 -1.75; Zn -2.10 0.76 2.46; O 1.46 2.35 -1.91; O -1.09 3.09 -0.96; O 1.28 -0.47 3.16", "imaginary_wavenumber_cm⁻¹": 182}, "end": {"hydrogen_is": "H on metal", "hydrogen": [{"nearest_O_Å": 2.259, "its_metals": "Zn at 1.77 Å (4 O), Zn at 1.77 Å (4 O)", "Bader_charge_e": -0.47}]}, "end_over_the_start_eV": {"r²SCAN": 0.65, "HSE06": 0.65, "DD-PBE0": 0.65, "HISS": 0.72, "HSE06, relaxed": 0.64}, "barrier_eV": {"r²SCAN": 0.92, "HSE06": 0.94, "DD-PBE0": 0.95, "HISS": 1.03, "HSE06, relaxed": 0.92}, "barrier's_range_across_methods": {"eV": 0.11, "percent_of_their_mean": 11}, "zero-point_change_eV": -0.06, "rates": {"100 °C": {"prefactor_THz": 310.0, "log10_of_the_rate_per_second": {"r²SCAN": 2.1, "HSE06": 1.8, "DD-PBE0": 1.7, "HISS": 0.6, "HSE06, relaxed": 2.0}, "range_in_decades": 1.5, "H's_rate_over_D's": 1.4}, "250 °C": {"prefactor_THz": 240.0, "log10_of_the_rate_per_second": {"r²SCAN": 5.5, "HSE06": 5.3, "DD-PBE0": 5.3, "HISS": 4.5, "HSE06, relaxed": 5.5}, "range_in_decades": 1.1, "H's_rate_over_D's": 1.3}, "400 °C": {"prefactor_THz": 210.0, "log10_of_the_rate_per_second": {"r²SCAN": 7.4, "HSE06": 7.3, "DD-PBE0": 7.2, "HISS": 6.6, "HSE06, relaxed": 7.4}, "range_in_decades": 0.8, "H's_rate_over_D's": 1.3}}}]}], "note_on_the_runs": "A run of rough relaxations has up to four, with the time of all and the steps of the longest.", "run_times": ["rough r²SCAN relaxations of a search, in our DFT code, 21 runs (156 atoms): 230 to 2,643 s each on 4 vCPUs (AMD EPYC, Intel Xeon).", "rough r²SCAN bands, with their saddles and descents, in our DFT code, 48 runs (156 atoms): 122 to 4,255 s each on 4 vCPUs (AMD EPYC, Intel Xeon).", "r²SCAN saddle search and single point, in our DFT code, 6 runs (156 atoms): 234 to 1,352 s each on 8 vCPUs (AMD EPYC, Intel Xeon).", "single points in HSE06, DD-PBE0, HISS, with the search for lower states, in our DFT code, 7 runs (156 atoms): 43 to 65 s each on one H100.", "HSE06 saddle search and single point, in our DFT code, 3 runs (156 atoms): 42 to 43 s each on one H100.", "r²SCAN relaxation and single point, in our DFT code, 5 runs (156 atoms): 207 to 941 s each on 8 vCPUs (AMD EPYC, Intel Xeon).", "HSE06 relaxation and single point, in our DFT code, 4 runs (156 atoms): 26 to 34 s each on one H100.", "the whole cell's rough r²SCAN force constants, by finite differences, in our DFT code, 10 runs (156 atoms): 155 to 183 s each on one H100.", "single points in HSE06, DD-PBE0, HISS, with the search for lower states, in our DFT code, 3 runs (156 atoms): 882 to 927 s each on 16 vCPUs (AMD EPYC).", "HSE06 saddle search and single point, in our DFT code, 2 runs (156 atoms): 801 to 894 s each on 16 vCPUs (AMD EPYC).", "HSE06 relaxation and single point, in our DFT code (156 atoms): 396 s on 16 vCPUs (AMD EPYC).", "single points in r²SCAN, HSE06, DD-PBE0, HISS, with the search for lower states, in our DFT code, 5 runs (156 atoms): 58 to 61 s each on one H100."]}